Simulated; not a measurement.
{"formula": "RbZn4(BO3)3", "space_group": "P2/c", "property": "orbital make-up of the electronic states", "method": {"name": "r²SCAN, with Löwdin's projections of the states", "program": "our DFT code", "known_error": "In our tests on 61 crystals, our DFT code and VASP agreed within 0.05 eV on a centre and 1 point on a share nine times in ten, but another choice of orbitals often changes a share by 10 to 60% of itself, and typically moves a centre by 0.1 eV, or by 0.3 for an early metal's d and 0.7 for a metal's p."}, "notes": ["Our DFT code projects the states on free atoms' orbitals, made orthogonal by Löwdin's method, and our own script averages over energy, so counts and shares are approximate.", "A shell's centre is the mean energy of the middle 80% of its filled states, over all its element's atoms, and its marks are the means around their 10% and 90% points. Its count includes its share of the bonds, so a formally empty shell has one too.", "What a shell has below the lowest energy that is counted, as in the 2s bands of N, O and F, is left out, so its count can be short.", "In our tests against measurement (in arXiv:1505.05245 and arXiv:2007.11150), r²SCAN put the d states of Zn and Cd 1.6 to 3.2 eV too high.", "Energies are from the valence-band top, and states are counted down to −12 eV, or −17 for Rb 4p and Zn 3d. A shell may have gaps between its marks, so its centre is a mean and needn't be a level. Weight in a distant band can pull a mark far out, and the centre too.", "The shares of the highest filled and the lowest empty state are means over any states that are degenerate with them. Those within 0.3 eV can differ, since a flatter band nearby can outweigh that state.", "These states are calculated without spin–orbit coupling, which would split Rb 4p.", "The remaining notes are on the crystal's structure and ground state.", "The gap in r²SCAN is typically 20 to 30% too narrow, by our tests."], "caution": "Some of these results are doubtful; see the notes after them.", "values": {"filled_shells": {"Rb 4p": {"electrons_per_atom": 6.0, "centre_eV": -9.09, "lower_mark_eV": -9.2, "upper_mark_eV": -9.0}, "Zn 3d": {"electrons_per_atom": 9.9, "centre_eV": -4.4, "lower_mark_eV": -5.9, "upper_mark_eV": -2.3}, "B 2p": {"electrons_per_atom": 1.0, "centre_eV": -4.76, "lower_mark_eV": -6.5, "upper_mark_eV": -2.4}, "O 2p": {"electrons_per_atom": 5.2, "centre_eV": -3.3, "lower_mark_eV": -6.7, "upper_mark_eV": -0.7}}, "shares_within_0.3_eV_of_the_valence_band_top_percent": {"O 2p": 87, "Zn 3d": 11, "the rest": 2}, "shares_within_0.3_eV_of_the_conduction_band_bottom_percent": {"O 2p": 5, "the rest": 94}, "shares_of_the_highest_filled_state_percent": {"O 2p": 88, "Zn 3d": 11, "the rest": 1}, "shares_of_the_lowest_empty_state_percent": {"O 2p": 3, "the rest": 97}}, "structure": {"cell": {"a": 6.854, "b": 5, "c": 12.696, "beta": 92.46}, "sites": [["Rb", "2e", 0, 0.2289, 0.25], ["Zn", "4g", 0.209, 0.3348, 0.5609], ["Zn", "4g", 0.487, 0.1494, 0.1246], ["B", "2f", 0.5, 0.6538, 0.25], ["B", "4g", 0.1897, 0.1531, 0.9535], ["O", "2f", 0.5, 0.3773, 0.25], ["O", "4g", 0.0436, 0.2525, 0.8914], ["O", "4g", 0.2628, 0.1057, 0.4381], ["O", "4g", 0.2737, 0.2956, 0.0378], ["O", "4g", 0.4065, 0.2087, 0.669]], "relaxed_in": "r²SCAN", "starting_structure": "a measured one from the Crystallography Open Database"}, "ground_state": {"method": "r²SCAN", "program": "our DFT code", "energy_above_hull_meV_per_atom": 4, "magnetic_order": "none"}, "notes_on_the_results": {"notes": ["The highest energy at which Rb 4p holds most of the states is −9.01 eV, and the next band begins 1.45 eV above that.", "The rest of the states lies in shells that aren't named, such as most elements' outer s, or in no orbital, as between the atoms. At the conduction-band bottom it is so large that the named shells are a poor description. Most metals' empty p shells aren't projected on, so their neighbours' counts and shares take in part of that weight."]}, "run_times": {"this_property": ["Our DFT code, r²SCAN single point with density of states (34 atoms, 60 k-points, 440-point k-mesh for the density of states): 60 s on 16 vCPUs (AMD EPYC)."]}}